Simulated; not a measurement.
{"formula": "K2CrF8", "space_group": "C2/m", "property": "effective masses", "method": {"name": "r²SCAN without spin–orbit coupling or phonons, as the bare bands' conductivity masses, averaged over each edge's carriers at 300 K", "program": "The DFT code and BoltzTraP2 26.3.1"}, "notes": ["A carrier's mass is the harmonic mean over directions.", "The distance to the next band is the least at one k-point, among the states within 0.1 eV of the edge.", "A density-of-states mass is that of one band with both spins which would hold as many carriers.", "The moments are held in their order, which a real crystal may have lost at 300 K. Another order, even of nearly the same energy, can halve or double a heavy mass.", "Values are capped at 50 mₑ. A heavier mass is only rough, and the interpolation's noise can make it far too light.", "Coordinates of k are in the reciprocal axes of the conventional cell.", "The remaining notes are on the crystal's structure and ground state.", "r²SCAN can choose the wrong magnetic order, or give one to a crystal that really has none."], "caution": "Some of these results are doubtful; see the notes after them.", "structure": {"cell": {"a": 10.805, "b": 7.804, "c": 4.895, "beta": 114.52}, "sites": [["K", "4i", 0.3282, 0, 0.6937], ["Cr", "2a", 0, 0, 0], ["F", "4i", 0.0974, 0, 0.7942], ["F", "4i", 0.4275, 0, 0.2936], ["F", "8j", 0.1089, 0.1608, 0.2397]], "relaxed_in": "r²SCAN", "starting_structure": "a calculated one from the Alexandria database"}, "values": {"electron_mass_mₑ": 19, "electron_masses_by_direction_mₑ": {"along c": 6.5, "normal to the bc plane": "over 50", "along b": "over 50"}, "electron_density_of_states_mass_mₑ": 19, "effective_density_of_conduction_states_at_300_K_per_cm3": 2e+21, "conduction_bottom_at": "zone-boundary point k = (0.5, 0.5, 0)", "distance_to_the_next_conduction_band_of_its_spin_eV": 0.0, "distance_to_the_conduction_bottom_of_the_other_spin_eV": 0.78, "hole_mass_mₑ": 29, "hole_masses_by_direction_mₑ": {"along b": 13, "along c": 37, "normal to the bc plane": "over 50"}, "hole_density_of_states_mass_mₑ": 14, "effective_density_of_valence_states_at_300_K_per_cm3": 1.4e+21, "valence_top_at": "near k = (0, 0.52, 0.5)", "distance_to_the_next_valence_band_of_its_spin_eV": 0.06, "distance_to_the_valence_top_of_the_other_spin_eV": 0.62}, "ground_state": {"method": "r²SCAN", "program": "dft", "energy_above_hull_meV_per_atom": 32, "magnetic_order": "ferrimagnetic", "kind_of_order_is_decided_in_this_method": false}, "notes_on_the_results": {"notes": ["The conduction band comes within 0.02 eV of its bottom at the zone-boundary point k = (0.5, 0.5, −0.5) too.", "Electrons, whose edge lies at the zone-boundary point k = (0.5, 0.5, 0): 6.50 mₑ along c, 240 normal to the bc plane and 320 along b, with a harmonic mean of 18.6. Their band comes within 0.02 eV of that edge at the zone-boundary point k = (0.5, 0.5, −0.5), where the gap counts as direct. Their density-of-states mass, that of one band with both spins which would hold as many carriers as all their valleys do, is 18.7 mₑ. At the edge's own wavevector, the next band of its spin lies 0.13 eV higher. Among the states within 0.1 eV of the edge, that vertical distance falls to zero. The other spin's edge lies about 0.78 eV higher.", "The valence band comes within 0.02 eV of its top at the zone-boundary point k = (0.5, 0.5, −0.5) too.", "Holes, whose edge lies at a point near k = (0, 0.52, 0.5): 13.1 mₑ along b, 36.7 along c and 850 normal to the bc plane, with a harmonic mean of 28.6. Their band comes within 0.02 eV of that edge at the zone-boundary point k = (0.5, 0.5, −0.5), where the gap counts as direct. Their density-of-states mass, that of one band with both spins which would hold as many carriers as all their valleys do, is 14.3 mₑ. At the edge's own wavevector, the next band of its spin lies 0.23 eV lower. Among the states within 0.1 eV of the edge, that vertical distance falls to about 0.06 eV. The other spin's edge lies about 0.62 eV lower.", "HSE06 puts the valence top at zone-boundary point k = (0.5, 0.5, 0), so the holes' masses may differ from these.", "The gap of these bands, 0.66 eV, is well under HSE06's, 2.28, but HSE06 can overstate the gaps of such compounds, so either may be the nearer.", "The remaining notes are on the crystal's structure and ground state.", "The magnetic order is undecided, since the lowest states are too close to rank with confidence.", "Without a U, the gap in r²SCAN of a compound with moments on an open d shell can be several times too narrow."], "on_the_method": {"known_error": "We have no test on magnets or on bands as narrow as its electrons' and holes', whose masses depend strongly on the functional, and whose real carriers often hop as small polarons."}}, "run_times": {"this_property": ["r²SCAN single point with band energies, 5 runs (11 atoms, 224 k-points, spin-polarised): from 63 s (bands at 84 k-points) to 3.4 min (bands at 320 k-points) on 4 vCPUs (Intel Xeon), summing to 9.6 min.", "BoltzTraP2, band interpolation and Boltzmann transport (11 atoms, 5 bands, 349 irreducible k-points): 6 s on 4 vCPUs (AMD EPYC).", "Together these used 39 vCPU-minutes."]}}